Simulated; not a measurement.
{"formula": "Rb2NaReO4", "space_group": "I-4", "property": "spin–orbit splittings at the band edges", "method": {"name": "r²SCAN with spin–orbit coupling", "program": "dft", "known_error": "In our tests on 11 semiconductors with no atom heavier than tellurium, r²SCAN's split-off energies were typically 5% under the measured ones (in Carrier and Wei, arXiv:cond-mat/0403409), while its gaps are usually too narrow, and its spin splittings have had only one test against measurement (Sakano et al., arXiv:1205.3005)."}, "notes": ["The bands, and so the gap, were made self-consistent with spin–orbit coupling, with no atom moved.", "Coordinates of k are in the reciprocal axes of the conventional cell.", "The remaining notes are on the crystal's structure and ground state.", "The gap in r²SCAN is typically 20 to 30% too narrow, by our tests."], "values": {"r²SCAN_gap_without_the_coupling_eV": 1.94, "r²SCAN_gap_with_the_coupling_eV": 1.9, "valence_top_at": "zone-boundary point k = (0.5, 0.5, 0.5)", "conduction_bottom_at": "near k = (0.03, 0.01, 1)", "valence_spin_splitting_meV": 3, "conduction_spin_splitting_meV": 14, "conduction_spin_splitting_coefficient_α_eV_Å": 0.21}, "structure": {"cell": {"a": 6.268, "c": 7.555}, "sites": [["Rb", "2a", 0, 0, 0], ["Rb", "2c", 0, 0.5, 0.25], ["Na", "2b", 0, 0, 0.5], ["Re", "2d", 0, 0.5, 0.75], ["O", "8g", 0.145, 0.2633, 0.6808]], "relaxed_in": "r²SCAN", "starting_structure": "a calculated one from the Alexandria database"}, "ground_state": {"method": "r²SCAN", "program": "dft", "energy_above_hull_meV_per_atom": 36, "magnetic_order": "none"}, "notes_on_the_results": {"notes": ["Without the coupling, the conduction edge at the zone-boundary point k = (0, 0, 1) has three levels within 580 meV. With it, the second pair of levels there lies 591 meV higher than the first, and the third 765 meV higher. The closest fit to one threefold level has a split-off energy of 373 meV. That doesn't count as a value, since levels so far apart may be unrelated, and fit by chance.", "Without the coupling, the valence edge isn't a threefold level that lies clear of the other bands, so it gets no split-off energy.", "Spins at the valence edge: the band's two branches lie 3.0 meV apart. The edge is a valley away from the k-points at which time reversal makes them meet, so it has no linear coefficient. Of such points the band comes nearest to the edge at the zone-boundary point k = (0.5, 0, 0.5), 24 meV lower, near which its branches part by 2αk, with α of 0.09 eV Å roughly along [2 1 1] and next to nothing across it.", "Spins at the conduction edge: the band's two branches lie 14 meV apart. The edge lies 0.033 Å⁻¹ from the zone-boundary point k = (0, 0, 1), where time reversal makes them meet, and 3.9 meV lower than the band there. Near that point they part by 2αk, with a linear coefficient α of 0.21 eV Å across [0 0 1] and next to nothing along it. The spins turn the opposite way to k as k goes round the point, in Dresselhaus's pattern. Their component along any one axis makes up at most 50% of their squared length, with each direction of k weighted by its splitting squared. Rashba's pattern makes up 0% of the spins' squared length, with the same weights."]}, "run_times": {"this_property": ["r²SCAN+SOC single point with band energies (8 atoms, 4×4×4 k-mesh, with a search for the band edges over many further k-points): 14 s on 16 vCPUs (Intel Xeon)."]}}